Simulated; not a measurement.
{"series": "Responses to fields and strains: Wurtzites with 4 Y on cation sites, in a cell of 48 formula units, as a film at -2% strain", "what_changes": "the host", "about": "These values are gathered from the members' own records, and the series may have further members that aren't given here. A pair of members is compared in the methods that have both. The methods disagree on it if two put it in opposite orders, each by more than any stated margin, and it's otherwise too close to tell if one is within that margin. Signs are counted likewise. A percentage is null where the mean size is within the margin. Agreement between methods doesn't show that they're right.", "quantities": [{"quantity": "the wurtzite phase's static permittivity along c", "methods_and_checks": [{"for": ["AlN", "Al0.75Sc0.25N", "Al0.67Sc0.33N"], "about": "DFT, for one domain at 0 K, from structures that the learned potential PET-MAD proposed. Each functional has its own relaxations. Against measurements, the static permittivity of stress-free cells in r²SCAN+rVV10 had errors of −35 to +15% (9 values) in AlN and its alloys."}, {"for": ["GaN"], "about": "DFT, for one domain at 0 K, from structures that the learned potential PET-MAD proposed. Each functional has its own relaxations. Against measurements, the static permittivity of stress-free cells in r²SCAN+rVV10 had errors of +0 to +1% (2 values) in GaN."}], "members": [{"member": "AlN", "r²SCAN+rVV10": 9.79, "r²SCAN": 9.83, "PBEsol": 10.42, "LDA": 10.16}, {"member": "GaN", "r²SCAN+rVV10": 11.12, "r²SCAN": 11.23, "PBEsol": 11.75, "LDA": 11.29}, {"member": "Al0.75Sc0.25N", "r²SCAN+rVV10": 12.16, "r²SCAN": 12.19, "PBEsol": 12.94, "LDA": 12.73}, {"member": "Al0.67Sc0.33N", "r²SCAN+rVV10": 12.74, "r²SCAN": 12.76, "PBEsol": 13.64, "LDA": 13.46}], "agreement": {"margin": 0.05, "all methods": {"on_each_member's_sign": {"agree": 4, "disagree": 0}, "on_each_pair's_order": {"agree": 6, "disagree": 0}}, "r²SCAN against r²SCAN+rVV10": {"on_each_member's_sign": {"agree": 4, "disagree": 0}, "on_each_pair's_order": {"agree": 6, "disagree": 0}, "mean_difference": 0.05, "mean_absolute_difference_as_percent_of_the_mean_size": 0.4, "mean_absolute_difference_in_changes_between_members_as_percent_of_their_mean_size": 2.8}, "PBEsol against r²SCAN+rVV10": {"on_each_member's_sign": {"agree": 4, "disagree": 0}, "on_each_pair's_order": {"agree": 6, "disagree": 0}, "mean_difference": 0.735, "mean_absolute_difference_as_percent_of_the_mean_size": 6.4, "mean_absolute_difference_in_changes_between_members_as_percent_of_their_mean_size": 9.7}, "LDA against r²SCAN+rVV10": {"on_each_member's_sign": {"agree": 4, "disagree": 0}, "on_each_pair's_order": {"agree": 6, "disagree": 0}, "mean_difference": 0.458, "mean_absolute_difference_as_percent_of_the_mean_size": 4.0, "mean_absolute_difference_in_changes_between_members_as_percent_of_their_mean_size": 18.7}}}, {"quantity": "the wurtzite phase's e33, in C/m²", "methods_and_checks": [{"for": ["AlN", "Al0.75Sc0.25N", "Al0.67Sc0.33N"], "about": "DFT, for one domain at 0 K, from structures that the learned potential PET-MAD proposed. Each functional has its own relaxations. Against measurements, the constants e of stress-free cells in r²SCAN+rVV10 had errors of −13 to +24% (14 values) in AlN and its alloys."}, {"for": ["GaN"], "about": "DFT, for one domain at 0 K, from structures that the learned potential PET-MAD proposed. Each functional has its own relaxations. This quantity wasn't checked against measurements in GaN."}], "members": [{"member": "AlN", "r²SCAN+rVV10": 1.33, "r²SCAN": 1.28, "PBEsol": 1.39, "LDA": 1.45}, {"member": "GaN", "r²SCAN+rVV10": 0.78, "r²SCAN": 0.72, "PBEsol": 0.74, "LDA": 0.81}, {"member": "Al0.75Sc0.25N", "r²SCAN+rVV10": 1.86, "r²SCAN": 1.79, "PBEsol": 1.96, "LDA": 2.08}, {"member": "Al0.67Sc0.33N", "r²SCAN+rVV10": 2.0, "r²SCAN": 1.91, "PBEsol": 2.13, "LDA": 2.26}], "agreement": {"margin": 0.015, "all methods": {"on_each_member's_sign": {"agree": 4, "disagree": 0}, "on_each_pair's_order": {"agree": 6, "disagree": 0}}, "r²SCAN against r²SCAN+rVV10": {"on_each_member's_sign": {"agree": 4, "disagree": 0}, "on_each_pair's_order": {"agree": 6, "disagree": 0}, "mean_difference": -0.0675, "mean_absolute_difference_as_percent_of_the_mean_size": 4.5, "mean_absolute_difference_in_changes_between_members_as_percent_of_their_mean_size": 3.1}, "PBEsol against r²SCAN+rVV10": {"on_each_member's_sign": {"agree": 4, "disagree": 0}, "on_each_pair's_order": {"agree": 6, "disagree": 0}, "mean_difference": 0.0625, "mean_absolute_difference_as_percent_of_the_mean_size": 5.5, "mean_absolute_difference_in_changes_between_members_as_percent_of_their_mean_size": 13.1}, "LDA against r²SCAN+rVV10": {"on_each_member's_sign": {"agree": 4, "disagree": 0}, "on_each_pair's_order": {"agree": 6, "disagree": 0}, "mean_difference": 0.157, "mean_absolute_difference_as_percent_of_the_mean_size": 10.6, "mean_absolute_difference_in_changes_between_members_as_percent_of_their_mean_size": 18.9}}}, {"quantity": "the wurtzite phase's d33 with its plane clamped, in pm/V", "methods_and_checks": [{"for": ["AlN", "Al0.75Sc0.25N", "Al0.67Sc0.33N"], "about": "DFT, for one domain at 0 K, from structures that the learned potential PET-MAD proposed. Each functional has its own relaxations. Against measurements, the constants d of stress-free cells in r²SCAN+rVV10 had errors of −22 to +28% (9 values) in AlN and its alloys."}, {"for": ["GaN"], "about": "DFT, for one domain at 0 K, from structures that the learned potential PET-MAD proposed. Each functional has its own relaxations. This quantity wasn't checked against measurements in GaN."}], "members": [{"member": "AlN", "r²SCAN+rVV10": 3.54, "r²SCAN": 3.43, "PBEsol": 3.99, "LDA": 3.99}, {"member": "GaN", "r²SCAN+rVV10": 2.11, "r²SCAN": 1.97, "PBEsol": 2.1, "LDA": 2.17}, {"member": "Al0.75Sc0.25N", "r²SCAN+rVV10": 7.11, "r²SCAN": 6.81, "PBEsol": 8.17, "LDA": 8.38}, {"member": "Al0.67Sc0.33N", "r²SCAN+rVV10": 8.4, "r²SCAN": 8.02, "PBEsol": 9.9, "LDA": 10.19}], "agreement": {"margin": 0.05, "all methods": {"on_each_member's_sign": {"agree": 4, "disagree": 0}, "on_each_pair's_order": {"agree": 6, "disagree": 0}}, "r²SCAN against r²SCAN+rVV10": {"on_each_member's_sign": {"agree": 4, "disagree": 0}, "on_each_pair's_order": {"agree": 6, "disagree": 0}, "mean_difference": -0.233, "mean_absolute_difference_as_percent_of_the_mean_size": 4.4, "mean_absolute_difference_in_changes_between_members_as_percent_of_their_mean_size": 4.3}, "PBEsol against r²SCAN+rVV10": {"on_each_member's_sign": {"agree": 4, "disagree": 0}, "on_each_pair's_order": {"agree": 6, "disagree": 0}, "mean_difference": 0.75, "mean_absolute_difference_as_percent_of_the_mean_size": 14.3, "mean_absolute_difference_in_changes_between_members_as_percent_of_their_mean_size": 22.9}, "LDA against r²SCAN+rVV10": {"on_each_member's_sign": {"agree": 4, "disagree": 0}, "on_each_pair's_order": {"agree": 6, "disagree": 0}, "mean_difference": 0.892, "mean_absolute_difference_as_percent_of_the_mean_size": 16.9, "mean_absolute_difference_in_changes_between_members_as_percent_of_their_mean_size": 26.8}}}, {"quantity": "the wurtzite phase's thickness coupling kt², in %", "methods_and_checks": [{"for": ["AlN", "Al0.75Sc0.25N", "Al0.67Sc0.33N"], "about": "DFT, for one domain at 0 K, from structures that the learned potential PET-MAD proposed. Each functional has its own relaxations. Against measurements, the coupling of stress-free cells in r²SCAN+rVV10 had errors of −4 to +94% (7 values) in AlN and its alloys."}, {"for": ["GaN"], "about": "DFT, for one domain at 0 K, from structures that the learned potential PET-MAD proposed. Each functional has its own relaxations. This quantity wasn't checked against measurements in GaN."}], "members": [{"member": "AlN", "r²SCAN+rVV10": 5.1, "r²SCAN": 4.8, "PBEsol": 5.7, "LDA": 6.0}, {"member": "GaN", "r²SCAN+rVV10": 1.7, "r²SCAN": 1.4, "PBEsol": 1.5, "LDA": 1.7}, {"member": "Al0.75Sc0.25N", "r²SCAN+rVV10": 11.0, "r²SCAN": 10.1, "PBEsol": 12.3, "LDA": 13.4}, {"member": "Al0.67Sc0.33N", "r²SCAN+rVV10": 12.9, "r²SCAN": 12.0, "PBEsol": 14.9, "LDA": 16.2}], "agreement": {"margin": 0.15, "all methods": {"on_each_member's_sign": {"agree": 4, "disagree": 0}, "on_each_pair's_order": {"agree": 6, "disagree": 0}}, "r²SCAN against r²SCAN+rVV10": {"on_each_member's_sign": {"agree": 4, "disagree": 0}, "on_each_pair's_order": {"agree": 6, "disagree": 0}, "mean_difference": -0.6, "mean_absolute_difference_as_percent_of_the_mean_size": 7.8, "mean_absolute_difference_in_changes_between_members_as_percent_of_their_mean_size": 6.1}, "PBEsol against r²SCAN+rVV10": {"on_each_member's_sign": {"agree": 4, "disagree": 0}, "on_each_pair's_order": {"agree": 6, "disagree": 0}, "mean_difference": 0.925, "mean_absolute_difference_as_percent_of_the_mean_size": 13.4, "mean_absolute_difference_in_changes_between_members_as_percent_of_their_mean_size": 18.5}, "LDA against r²SCAN+rVV10": {"on_each_member's_sign": {"agree": 4, "disagree": 0}, "on_each_pair's_order": {"agree": 6, "disagree": 0}, "mean_difference": 1.65, "mean_absolute_difference_as_percent_of_the_mean_size": 21.5, "mean_absolute_difference_in_changes_between_members_as_percent_of_their_mean_size": 28.9}}}, {"quantity": "the wurtzite phase's C33, in GPa", "methods_and_checks": [{"for": ["AlN", "Al0.75Sc0.25N", "Al0.67Sc0.33N"], "about": "DFT, for one domain at 0 K, from structures that the learned potential PET-MAD proposed. Each functional has its own relaxations. Against measurements, the stiffness of stress-free cells in r²SCAN+rVV10 had errors of −16 to +14% (19 values) in AlN and its alloys."}, {"for": ["GaN"], "about": "DFT, for one domain at 0 K, from structures that the learned potential PET-MAD proposed. Each functional has its own relaxations. Against measurements, the stiffness of stress-free cells in r²SCAN+rVV10 had errors of −2 to +5% (5 values) in GaN."}], "members": [{"member": "AlN", "r²SCAN+rVV10": 375.0, "r²SCAN": 373.0, "PBEsol": 347.0, "LDA": 363.0}, {"member": "GaN", "r²SCAN+rVV10": 370.0, "r²SCAN": 366.0, "PBEsol": 350.0, "LDA": 374.0}, {"member": "Al0.75Sc0.25N", "r²SCAN+rVV10": 262.0, "r²SCAN": 263.0, "PBEsol": 240.0, "LDA": 248.0}, {"member": "Al0.67Sc0.33N", "r²SCAN+rVV10": 238.0, "r²SCAN": 239.0, "PBEsol": 215.0, "LDA": 222.0}], "agreement": {"margin": 1.5, "all methods": {"on_each_member's_sign": {"agree": 4, "disagree": 0}, "on_each_pair's_order": {"agree": 5, "disagree": 1}}, "r²SCAN against r²SCAN+rVV10": {"on_each_member's_sign": {"agree": 4, "disagree": 0}, "on_each_pair's_order": {"agree": 6, "disagree": 0}, "mean_difference": -1.0, "mean_absolute_difference_as_percent_of_the_mean_size": 0.6, "mean_absolute_difference_in_changes_between_members_as_percent_of_their_mean_size": 3.5}, "PBEsol against r²SCAN+rVV10": {"on_each_member's_sign": {"agree": 4, "disagree": 0}, "on_each_pair's_order": {"agree": 5, "disagree": 1}, "mean_difference": -23.2, "mean_absolute_difference_as_percent_of_the_mean_size": 7.5, "mean_absolute_difference_in_changes_between_members_as_percent_of_their_mean_size": 4.8}, "LDA against r²SCAN+rVV10": {"on_each_member's_sign": {"agree": 4, "disagree": 0}, "on_each_pair's_order": {"agree": 5, "disagree": 1}, "mean_difference": -9.5, "mean_absolute_difference_as_percent_of_the_mean_size": 3.7, "mean_absolute_difference_in_changes_between_members_as_percent_of_their_mean_size": 11.9}}}]}